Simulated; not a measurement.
{"material": "PtSn₄ on CdZnTe₂(001)", "family": "metallic compounds on III–V and II–VI semiconductors", "design": {"semiconductor": "CdZnTe2", "face": "(001)", "contact": "PtSn4"}, "name": "PtSn₄ on CdZnTe₂(001)", "semiconductor": "CdZnTe2", "semiconductor_face": "(001)", "contact": "PtSn4", "contact_structure": "relaxed from COD 1522862", "contact_space_group": "Ccce", "spin": "none, so any magnetic order is left out", "terminating_element": null, "segregated_element": null, "method": "Periodic cells of alternating semiconductor and contact, each with two interfaces and its own orientation of the contact, which takes the strain. The learned potential PET-MAD chose each cell's endings and arrangement. Our DFT code then relaxed all but the semiconductor's middle in r²SCAN (PAW, 480 eV). A barrier joins r²SCAN's Fermi level to the bulk's HSE06 band edges through the electrostatic potential in that middle, with spin–orbit coupling in the valence edge. It and the interface energy are means of the cell's two interfaces. The interface energy is against the bulk semiconductor and the strained contact, whose strain energy is the learned potential's, at the chemical potentials given, which are in the middle of any range that is left free, and against the pure element for any added atoms. That with no reservoir has each cell at the potentials that favour it least, of those that the two crystals allow with the difference between the two mixed elements held as given. A relaxation has settled once its forces are under 0.12 eV/Å and the next step promises under 0.03 eV, or once they are under 0.35 eV/Å and two steps have gained under 0.03 eV.", "check_against_measurements": {"summary": "This method failed its comparison with measurements on such contacts. Against 47 published barriers of cleanly laid contacts on III–V crystals, nearly all pure metals and two on an antimony-covered face, it was 0.30 eV off (root mean square), and 0.19 eV too low on average. The difference between two contacts on one crystal was 0.22 eV off, which is worse than the 0.17 eV of predicting none, though the difference between two semiconductors under one metal did beat that. These compounds, the ordered alloys and interface energies are unchecked. So these values are this method's, and aren't known to be a real contact's.", "properties": {}}, "notes": ["every interface is clean and at 0 K; the search lets the outer 3 to 4 Å of each crystal mix, which for a reactive metal can take up most or all of the contact, as that may be only 11 Å thick", "the search is short and can miss the lowest arrangement, and the barriers have no image lowering or band bending", "the k-mesh is shifted to leave out the zone's centre, so states at a band's very edge aren't sampled; a negative barrier means that the Fermi level lies in the band, and its size is rough", "VASP supplied the band edges' small steps from the k-mesh to the true extrema, and the spin–orbit shift", "the two mixed elements' chemical potentials differ as the energies of formation of CdTe and ZnTe do, or as nearly as the contact allows", "CdZnTe₂ is an ordered crystal, which stands for the alloy with equal parts", "a parent compound's calculated gap is 0.2 to 0.4 eV too narrow, so this crystal's is probably narrower than the real alloy's", "the comparison with measurements above has no II–VI crystal; in a separate one, electron barriers on ZnS, ZnTe and CdTe were nearly 0.4 eV too low"], "caution": "Some of these results are doubtful; see the notes after them.", "electron_barrier_eV": 0.55, "hole_barrier_eV": 0.93, "hse06_band_gap_eV": 1.48, "interface_energy_J_per_m2": 0.46, "interface_energy_with_no_reservoir_J_per_m2": 0.89, "values_are": "means over the cells", "cells_without_a_result": 0, "barrier_standard_error_eV": 0.1, "barrier_standard_error_is": "from the 0.14 eV by which such a contact's cells usually scatter", "chemical_potentials_against_the_elements_eV": {"Cd": -0.56, "Zn": -0.56, "Te": -0.56, "Pt": -0.8, "Sn": -0.2}, "cells": [{"contact_face": "(010)", "contact_strains_percent": [-1.8, -2.4], "area_angstrom2": 39.9, "formula": "Cd8Pt6Sn18Te18Zn8", "electron_barrier_eV": 0.48, "hole_barrier_eV": 0.99, "interface_energy_J_per_m2": 0.45, "rough_electron_barriers_at_the_semiconductors_upper_and_lower_faces_from_the_field_in_its_middle_eV": [0.61, 0.36], "k_mesh": [4, 4, 1], "largest_force_eV_per_angstrom": 0.063, "relaxation_settled": true, "thickest_mixed_layer_angstrom": 0.0, "contact_atoms": 24, "contact_atoms_over_3.6_angstrom_from_the_semiconductors": 18, "structure_from_the_learned_potential": {"lattice_angstrom": [[4.468, 4.468, 0.0], [-4.468, 4.468, 0.0], [-2.229, -0.023, 42.233]], "species": ["Sn", "Sn", "Sn", "Sn", "Pt", "Pt", "Sn", "Sn", "Te", "Te", "Cd", "Cd", "Te", "Te", "Zn", "Zn", "Te", "Te", "Cd", "Cd", "Te", "Te", "Zn", "Zn", "Te", "Te", "Cd", "Cd", "Te", "Te", "Zn", "Zn", "Te", "Te", "Cd", "Cd", "Te", "Te", "Zn", "Zn", "Te", "Te", "Pt", "Pt", "Sn", "Sn", "Sn", "Sn", "Sn", "Sn", "Sn", "Sn", "Pt", "Pt", "Sn", "Sn", "Sn", "Sn"], "cartesian_positions_angstrom": [[0.703, 4.489, -17.78], [3.773, 4.468, -17.78], [-2.245, 6.03, -17.543], [-2.22, 2.929, -17.526], [-0.002, 6.71, -16.276], [0.004, 2.244, -16.26], [-0.045, 4.48, -14.732], [-4.43, 4.476, -14.732], [2.228, 4.476, -12.772], [-2.238, 4.474, -12.71], [2.238, 6.683, -11.016], [2.238, 2.27, -11.019], [0.003, 2.235, -9.307], [0.001, 6.702, -9.307], [0.003, 0.0, -7.825], [-0.0, 4.468, -7.825], [2.234, 4.468, -6.376], [-2.234, 4.468, -6.376], [2.234, 2.234, -4.653], [2.234, 6.702, -4.653], [0.0, 6.702, -2.929], [0.0, 2.234, -2.929], [0.0, 0.0, -1.464], [0.0, 4.468, -1.464], [2.234, 4.468, 0.0], [-2.234, 4.468, 0.0], [2.234, 2.234, 1.724], [2.234, 6.702, 1.724], [0.0, 6.702, 3.447], [0.0, 2.234, 3.447], [0.0, 0.0, 4.912], [0.0, 4.468, 4.912], [2.234, 4.468, 6.376], [-2.234, 4.468, 6.376], [2.243, 2.234, 8.09], [2.242, 6.702, 8.09], [0.006, 2.223, 9.836], [0.007, 6.699, 9.837], [0.006, 4.461, 11.254], [0.005, 8.929, 11.286], [-2.22, 4.458, 12.75], [2.226, 4.458, 12.753], [-2.238, 6.69, 14.43], [2.228, 6.691, 14.432], [-0.014, 5.984, 15.753], [0.006, 2.928, 15.75], [-2.933, 4.444, 15.871], [2.919, 4.467, 15.874], [-2.235, 3.743, 18.698], [0.702, 2.251, 18.634], [2.237, 5.173, 18.701], [-0.7, 6.662, 18.639], [0.002, 4.455, 20.2], [0.0, 8.922, 20.178], [-0.697, 2.196, 21.767], [-2.233, 5.173, 21.669], [0.693, 6.712, 21.778], [2.233, 3.733, 21.668]]}, "structure_relaxed_in_r2scan": {"lattice_angstrom": [[4.468, 4.468, 0.0], [-4.468, 4.468, 0.0], [-2.237, -0.018, 42.194]], "species": ["Sn", "Sn", "Sn", "Sn", "Pt", "Pt", "Sn", "Sn", "Te", "Te", "Cd", "Cd", "Te", "Te", "Zn", "Zn", "Te", "Te", "Cd", "Cd", "Te", "Te", "Zn", "Zn", "Te", "Te", "Cd", "Cd", "Te", "Te", "Zn", "Zn", "Te", "Te", "Cd", "Cd", "Te", "Te", "Zn", "Zn", "Te", "Te", "Pt", "Pt", "Sn", "Sn", "Sn", "Sn", "Sn", "Sn", "Sn", "Sn", "Pt", "Pt", "Sn", "Sn", "Sn", "Sn"], "cartesian_positions_angstrom": [[0.506, 4.478, -17.826], [3.963, 4.473, -17.826], [-2.231, 6.293, -17.551], [-2.237, 2.655, -17.55], [-0.0, 6.709, -16.172], [0.001, 2.241, -16.178], [-0.035, 4.474, -14.721], [-4.434, 4.476, -14.721], [2.233, 4.473, -12.792], [-2.234, 4.472, -12.729], [2.231, 6.684, -11.028], [2.238, 2.26, -11.028], [0.001, 2.235, -9.301], [0.0, 6.703, -9.295], [0.002, 0.003, -7.835], [-0.002, 4.467, -7.835], [2.234, 4.468, -6.376], [-2.234, 4.468, -6.376], [2.234, 2.234, -4.653], [2.234, 6.702, -4.653], [0.0, 6.702, -2.929], [0.0, 2.234, -2.929], [0.0, 0.0, -1.464], [0.0, 4.468, -1.464], [2.234, 4.468, 0.0], [-2.234, 4.468, 0.0], [2.234, 2.234, 1.724], [2.234, 6.702, 1.724], [0.0, 6.702, 3.447], [0.0, 2.234, 3.447], [0.0, 0.0, 4.912], [0.0, 4.468, 4.912], [2.234, 4.468, 6.376], [-2.234, 4.468, 6.376], [2.234, 2.234, 8.105], [2.234, 6.702, 8.104], [-0.002, 2.232, 9.832], [0.001, 6.692, 9.833], [-0.002, 4.461, 11.301], [-0.002, 8.929, 11.289], [-2.253, 4.458, 12.774], [2.248, 4.459, 12.774], [-2.237, 6.692, 14.438], [2.23, 6.691, 14.442], [-0.003, 6.017, 15.735], [-0.004, 2.896, 15.734], [-2.933, 4.448, 15.908], [2.925, 4.466, 15.909], [-2.232, 3.705, 18.698], [0.699, 2.259, 18.575], [2.226, 5.209, 18.699], [-0.705, 6.655, 18.576], [-0.002, 4.457, 20.158], [-0.003, 8.924, 20.13], [-0.687, 2.208, 21.745], [-2.251, 5.198, 21.602], [0.682, 6.705, 21.745], [2.245, 3.714, 21.603]]}}, {"contact_face": "(110)", "contact_strains_percent": [-1.8, -4.2], "area_angstrom2": 39.9, "formula": "Cd8Pt5Sn16Te18Zn8", "electron_barrier_eV": 0.61, "hole_barrier_eV": 0.87, "interface_energy_J_per_m2": 0.47, "k_mesh": [4, 4, 1], "largest_force_eV_per_angstrom": 0.094, "relaxation_settled": true, "thickest_mixed_layer_angstrom": 0.0, "contact_atoms": 21, "contact_atoms_over_3.6_angstrom_from_the_semiconductors": 15, "structure_from_the_learned_potential": {"lattice_angstrom": [[4.468, 4.468, 0.0], [-4.468, 4.468, 0.0], [1.964, -1.974, 40.096]], "species": ["Pt", "Sn", "Sn", "Sn", "Pt", "Sn", "Te", "Te", "Cd", "Cd", "Te", "Te", "Zn", "Zn", "Te", "Te", "Cd", "Cd", "Te", "Te", "Zn", "Zn", "Te", "Te", "Cd", "Cd", "Te", "Te", "Zn", "Zn", "Te", "Te", "Cd", "Cd", "Te", "Te", "Zn", "Zn", "Te", "Te", "Sn", "Pt", "Sn", "Sn", "Sn", "Pt", "Sn", "Sn", "Sn", "Sn", "Pt", "Sn", "Sn", "Sn", "Sn"], "cartesian_positions_angstrom": [[3.323, 5.014, -17.184], [-0.984, 3.25, -16.713], [0.929, 5.938, -15.893], [2.548, 2.979, -15.514], [0.216, 3.78, -14.401], [-0.162, 1.047, -14.365], [-2.083, 4.411, -12.976], [2.074, 4.489, -12.545], [-2.128, 6.533, -11.067], [-2.311, 2.408, -10.988], [0.022, 2.221, -9.374], [-0.013, 6.711, -9.237], [-0.012, 0.04, -7.826], [0.014, 4.427, -7.84], [2.234, 4.468, -6.376], [-2.234, 4.468, -6.376], [2.234, 2.234, -4.653], [2.234, 6.702, -4.653], [0.0, 6.702, -2.929], [0.0, 2.234, -2.929], [0.0, 0.0, -1.464], [0.0, 4.468, -1.464], [2.234, 4.468, 0.0], [-2.234, 4.468, 0.0], [2.234, 2.234, 1.724], [2.234, 6.702, 1.724], [0.0, 6.702, 3.447], [0.0, 2.234, 3.447], [0.0, 0.0, 4.912], [0.0, 4.468, 4.912], [2.234, 4.468, 6.376], [-2.234, 4.468, 6.376], [2.187, 2.243, 8.101], [2.294, 6.693, 8.079], [0.02, 6.696, 9.758], [-0.014, 2.245, 9.904], [-4.343, 4.392, 11.258], [-0.114, 4.561, 11.304], [2.247, 4.317, 12.596], [-2.27, 4.6, 12.936], [-1.171, 2.059, 14.42], [1.583, 2.401, 14.418], [0.783, 4.688, 15.602], [-0.716, 7.558, 15.906], [1.055, 1.189, 16.726], [2.826, 5.499, 17.219], [-1.361, 3.742, 17.48], [0.463, 6.324, 18.445], [1.921, 3.352, 18.755], [-0.696, 1.533, 19.767], [-0.426, 4.256, 20.066], [-3.148, 3.988, 20.369], [-1.322, 6.602, 21.367], [1.637, 5.151, 21.692], [-0.933, 3.349, 22.67]]}, "structure_relaxed_in_r2scan": {"lattice_angstrom": [[4.468, 4.468, 0.0], [-4.468, 4.468, 0.0], [1.859, -1.895, 39.956]], "species": ["Pt", "Sn", "Sn", "Sn", "Pt", "Sn", "Te", "Te", "Cd", "Cd", "Te", "Te", "Zn", "Zn", "Te", "Te", "Cd", "Cd", "Te", "Te", "Zn", "Zn", "Te", "Te", "Cd", "Cd", "Te", "Te", "Zn", "Zn", "Te", "Te", "Cd", "Cd", "Te", "Te", "Zn", "Zn", "Te", "Te", "Sn", "Pt", "Sn", "Sn", "Sn", "Pt", "Sn", "Sn", "Sn", "Sn", "Pt", "Sn", "Sn", "Sn", "Sn"], "cartesian_positions_angstrom": [[3.359, 4.991, -17.032], [-0.948, 3.225, -16.708], [0.905, 5.952, -15.84], [2.58, 2.948, -15.404], [0.18, 3.811, -14.376], [-0.238, 1.133, -14.332], [-2.164, 4.415, -13.028], [2.079, 4.478, -12.547], [-2.135, 6.49, -11.094], [-2.304, 2.414, -11.011], [0.025, 2.234, -9.375], [-0.017, 6.715, -9.256], [-0.016, 0.048, -7.841], [0.016, 4.434, -7.851], [2.234, 4.468, -6.376], [-2.234, 4.468, -6.376], [2.234, 2.234, -4.653], [2.234, 6.702, -4.653], [0.0, 6.702, -2.929], [0.0, 2.234, -2.929], [0.0, 0.0, -1.464], [0.0, 4.468, -1.464], [2.234, 4.468, 0.0], [-2.234, 4.468, 0.0], [2.234, 2.234, 1.724], [2.234, 6.702, 1.724], [0.0, 6.702, 3.447], [0.0, 2.234, 3.447], [0.0, 0.0, 4.912], [0.0, 4.468, 4.912], [2.234, 4.468, 6.376], [-2.234, 4.468, 6.376], [2.199, 2.244, 8.121], [2.293, 6.69, 8.103], [0.023, 6.679, 9.792], [0.0, 2.236, 9.907], [-4.332, 4.388, 11.295], [-0.138, 4.539, 11.352], [2.257, 4.3, 12.626], [-2.256, 4.515, 12.991], [-1.074, 1.986, 14.422], [1.634, 2.349, 14.423], [0.8, 4.739, 15.502], [-0.708, 7.514, 15.924], [1.054, 1.192, 16.754], [2.835, 5.494, 17.146], [-1.351, 3.749, 17.462], [0.509, 6.325, 18.429], [1.919, 3.357, 18.742], [-0.714, 1.55, 19.737], [-0.45, 4.284, 20.029], [-3.177, 4.007, 20.327], [-1.367, 6.653, 21.31], [1.593, 5.242, 21.624], [-0.998, 3.386, 22.594]]}}], "notes_on_the_results": {"notes": ["in cells 1 and 2 the two interfaces together are rich in the semiconductor's anions, as the search could choose among a face's endings and add atoms; a real contact with fewer to draw on could have another barrier", "the search could add or remove atoms at the chemical potentials given, as if from a reservoir, and the interface energy includes what that gained; had the two crystals been their only source, with pure elements left over or the alloy's proportions shifted, the same cells would give 0.89 J/m², or less if those elements reacted in turn", "along (001) this ordered alloy is a stack of pure planes, and the search tried only three of each face's four endings, so which parent compound's layer meets the contact, and a surplus of up to a plane, may come from that limit or from only a slight preference"]}, "run_times": ["structure search with the learned potential PET-MAD, 2 runs (55 to 58 atoms): 253 to 374 s each on 16 vCPUs (AMD EPYC, Intel Xeon).", "r²SCAN relaxation in our DFT code, 2 runs (55 to 58 atoms): 43 to 77 s each on 16 vCPUs (AMD EPYC).", "r²SCAN single point in our DFT code (58 atoms): 137 s on 16 vCPUs (AMD EPYC).", "r²SCAN single point in our DFT code (55 atoms): 42 s on 16 vCPUs (AMD EPYC)."]}